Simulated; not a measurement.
{"formula": "Ga7S10", "space_group": "R32", "property": "band gap under pressure", "method": {"name": "r²SCAN, from cells of slightly less and more volume with the shape and atoms relaxed, at 0 K", "program": "dft", "known_error": "In our tests of r²SCAN on nine mostly stiff crystals without moments, the gap's dE/d ln V was on average 1.0 eV from the measured one and its dE/dP 7 meV per GPa, though a soft crystal's error per GPa can be many times that."}, "notes": ["The remaining notes are on the crystal's structure and ground state.", "The gap in r²SCAN is typically 20 to 30% too narrow, by our tests."], "structure": {"cell": {"a": 12.852, "c": 16.15}, "sites": [["Ga", "6c", 0, 0, 0.0759], ["Ga", "18f", 0.0073, 0.4177, 0.7498], ["Ga", "18f", 0.0781, 0.1937, 0.2732], ["S", "6c", 0, 0, 0.3257], ["S", "9d", 0.5796, 0, 0], ["S", "9e", 0.1835, 0, 0.5], ["S", "18f", 0.0322, 0.4632, 0.3889], ["S", "18f", 0.0638, 0.8754, 0.1338]], "relaxed_in": "r²SCAN", "starting_structure": "a guess, made by putting other elements into another crystal's structure, and relaxing or resizing it with learned potentials"}, "values": {"gap_slope_with_pressure_meV_per_GPa": 95.7, "gap_slope_with_log_volume_eV": -2.55, "least_direct_gap_slope_with_log_volume_eV": -2.53, "hydrostatic_bulk_modulus_GPa": 26.6}, "ground_state": {"method": "r²SCAN", "program": "dft", "energy_above_hull_meV_per_atom": 5, "band_gap_eV": 2.69, "magnetic_order": "none"}, "notes_on_the_results": {"notes": ["With 2% less and more volume (steps of 0.02 in ln V), and the shape and atoms relaxed, the pressure changes by +0.56 and −0.50 GPa, which is a bulk modulus of 26.6 GPa. Each 1% of volume changes a by 0.39% and c by 0.22%.", "The r²SCAN gap changes by +50 meV when squeezed and by −52 meV when stretched, so dE/d ln V is −2.55 eV and dE/dP is 95.7 meV per GPa.", "The least direct gap changes by +50 meV when squeezed and by −51 meV when stretched, so its dE/d ln V is −2.53 eV and its dE/dP is 95.1 meV per GPa."]}, "run_times": {"this_property": ["r²SCAN relaxation in a fixed cell, 5 runs (34 atoms, 54 k-points): from 25 s (1 step) to 86 s (6 steps) on 16 vCPUs (AMD EPYC), summing to 4.8 min.", "r²SCAN single point with band energies, 3 runs (34 atoms, 3×3×3 k-mesh): from 22 s (bands at 13 k-points) to 23 s (bands at 11 k-points) on 16 vCPUs (AMD EPYC), summing to 67 s.", "Together these used 95 vCPU-minutes."]}}